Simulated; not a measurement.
{"formula": "Hf3ZnAl3", "space_group": "C2/m", "property": "Bader charges", "method": {"name": "r²SCAN, with Bader's analysis of the density", "program": "our DFT code", "known_error": "In our tests on over 100 crystals, our DFT code's and VASP's mean charges of an element differed by 0.01 e in the median, and by about 0.3 e at most, in perchlorates, where our DFT code's match a calculation with all the electrons."}, "notes": ["Sites are numbered by element in the order of the structure's list, and are given only where an element's atoms differ by 0.05 e or more.", "A Bader charge is not an oxidation state: in a salt it's usually smaller, and in an alloy it also counts how the atoms share the space.", "Our own script averages the atoms' charges, and gives any maximum of the density on a bond between two like atoms of a non-metal or metalloid to those atoms.", "Electrons between the atoms, as in an electride, count as an atom's unless the density has a maximum there.", "The values leave out spin–orbit coupling."], "structure": {"cell": {"a": 10.794, "b": 3.32, "c": 14.798, "beta": 107.41}, "sites": [["Hf", "4i", 0.0108, 0, 0.1313], ["Hf", "4i", 0.1333, 0, 0.4266], ["Hf", "4i", 0.2543, 0, 0.7293], ["Zn", "4i", 0.2922, 0, 0.1312], ["Al", "4i", 0.3621, 0, 0.9741], ["Al", "4i", 0.3981, 0, 0.4243], ["Al", "4i", 0.4818, 0, 0.2785]], "relaxed_in": "r²SCAN", "starting_structure": "a calculated one from the Alexandria database"}, "values": {"mean_charges_e": {"Hf": 0.97, "Zn": -1.6, "Al": -0.44}, "charges_of_unlike_sites_e": {"Hf1": 0.97, "Hf2": 0.93, "Hf3": 1.02, "Al1": 0.19, "Al2": -0.9, "Al3": -0.62}, "mean_basin_volumes_Å3": {"Hf": 17.4, "Zn": 20.8, "Al": 17.8}}, "ground_state": {"method": "r²SCAN", "program": "our DFT code", "energy_above_hull_meV_per_atom": 73, "magnetic_order": "none"}, "run_times": {"this_property": ["Our DFT code, r²SCAN single point with Bader charges (14 atoms, 405 k-points): 13 s on 16 vCPUs (AMD EPYC)."]}}